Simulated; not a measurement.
{"formula": "Pb5S2I6", "space_group": "C2/m", "property": "relaxed structure and ground state", "method": {"name": "r²SCAN0", "program": "dft", "in_general": "The crystal is relaxed with density functional theory in a plane-wave PAW code, using r²SCAN0, a hybrid of r²SCAN with a quarter of exact exchange, with spin. DFT starts from a learned potential's guess (PET-MAD or PET-OMat) where that lies near the starting structure, and from the starting structure too where the guess goes far. A few collinear magnetic orders are tried wherever a moment survives, and the relaxation keeps the starting symmetry unless such an order lowers it. All this is at 0 K, for perfectly ordered crystals, without zero-point energy, spin–orbit coupling, a Hubbard U or long-range dispersion forces. Here r²SCAN relaxes each crystal first and searches its magnetic orders. r²SCAN0 then relaxes it again on a coarser k-mesh, and its energy is corrected to the usual mesh by the change that r²SCAN shows between the two. In HSE06, where we tested it, that leaves an error of about 2 meV per atom in an insulator, and up to 20 in a metal. Where both functionals give a crystal no moments and a gap of over 0.15 eV, and r²SCAN shows that the coarser mesh displaces its structure, that is corrected in the same way.", "caveats": ["Here k is in the reciprocal axes of the conventional cell. r²SCAN0 is meant for wide gaps. In our tests, those that it put under 5 eV were 0.8 eV too wide on average.", "Spin–orbit coupling, which is left out, may narrow this gap. In our tests on 186 insulators with lead, pooled over methods from PBE and r²SCAN to hybrids and G₀W₀, it took 0.3 eV off the gap in the median, and up to 1.4."]}, "values": {"volume_Å3_per_atom": 37.18, "density_g_per_cm3": 6.4, "formation_energy_eV_per_atom": -0.774, "band_gap_eV": 3.39, "least_direct_gap_eV": 3.39, "magnetic_order": "none"}, "structure": {"cell": {"a": 14.727, "b": 4.482, "c": 14.806, "beta": 98.51}, "sites": [["Pb", "2a", 0, 0, 0], ["Pb", "4i", 0.1308, 0, 0.4636], ["Pb", "4i", 0.2159, 0, 0.7562], ["S", "4i", 0.2802, 0, 0.5942], ["I", "4i", 0.1256, 0, 0.2014], ["I", "4i", 0.3698, 0, 0.0675], ["I", "4i", 0.4239, 0, 0.3594]], "relaxed_in": "r²SCAN0", "starting_structure": "a measured one from the Crystallography Open Database", "before_relaxation": {"space_group": "C2/m", "cell": {"a": 14.338, "b": 4.437, "c": 14.552, "beta": 98.04}, "sites": [["Pb", "2a", 0, 0, 0], ["Pb", "4i", 0.1266, 0, 0.4633], ["Pb", "4i", 0.2164, 0, 0.7606], ["S", "4i", 0.2803, 0, 0.5943], ["I", "4i", 0.1185, 0, 0.2043], ["I", "4i", 0.3637, 0, 0.064], ["I", "4i", 0.4266, 0, 0.3565]]}}, "measured": ["Measured at an unlisted temperature: a = 14.338 Å, b = 4.437 Å, c = 14.552 Å and β = 98.04° (Zeitschrift für Naturforschung B 25, 223, 1970; COD 7222854). The relaxed volume is 5.4% larger. In the measured cell, the relaxed fractional coordinates put every atom within 0.12 Å of its measured place."], "notes_on_the_results": {"notes": ["Relaxed Pb₅S₂I₆: space group C2/m, 13 atoms in the primitive cell, 37.18 Å³ per atom, 6.40 g/cm³", "Neighbours: Pb1 has 6 I (4 at 3.20 and 2 at 3.27 Å) [PbI₆ octahedron]. Pb2 has 3 S (1 at 2.71 and 2 at 2.79 Å) and 5 I (2 at 3.63, 1 at 3.87 and 2 at 3.91 Å). Pb3 has 1 S at 2.71 Å and 6 I (2 at 3.23, 2 at 3.34 and 2 at 3.80 Å). S has 4 Pb (2 at 2.71 and 2 at 2.79 Å). I1 has 4 Pb (2 at 3.23, 1 at 3.27 and 1 at 3.87 Å). I2 has 4 Pb (2 at 3.20 and 2 at 3.80 Å, the nearest two 89° apart). I3 has 6 Pb (2 at 3.34, 2 at 3.63 and 2 at 3.91 Å).", "The strongest bonds, judged by their lengths, form layers, and the shortest contact between those is Pb–I at 3.80 Å.", "Formation energy: −0.774 eV per atom, from fcc Pb (space group Fm-3m), orthorhombic S₈ (space group Fddd) and solid I₂ (space group Cmce).", "Magnetism: no moments.", "r²SCAN had relaxed the crystal to 37.44 Å³ per atom.", "Band gap (r²SCAN0): 3.39 eV, direct, at the zone-boundary point k = (1, 0, 0). Spin–orbit coupling, which is left out, may narrow this gap. In our tests on 186 insulators with lead, pooled over methods from PBE and r²SCAN to hybrids and G₀W₀, it took 0.3 eV off the gap in the median, and up to 1.4. On this structure r²SCAN's gap is 2.16 eV, and direct. Here k is in the reciprocal axes of the conventional cell. r²SCAN0 is meant for wide gaps. In our tests, those that it put under 5 eV were 0.8 eV too wide on average."]}, "run_times": {"this_calculation": ["r²SCAN single point, 3 runs (13 atoms): from 8 s (15 k-points) to 33 s (25 k-points, spin-polarised) on 4 vCPUs (Intel Xeon), summing to 61 s.", "r²SCAN relaxation, 2 runs (13 atoms): 9 s (80 k-points, 2 steps) and 11 s (25 k-points, 7 steps) on 16 vCPUs.", "r²SCAN0 relaxation (13 atoms, 15 k-points, 6 steps): 3.8 min on 16 vCPUs (Intel Xeon).", "r²SCAN single point with band energies (13 atoms, 25 k-points, bands at 63 k-points): 18 s on 16 vCPUs (Intel Xeon).", "r²SCAN single point with band energies (13 atoms, 25 k-points, bands at 10 k-points): 11 s on 4 vCPUs (Intel Xeon).", "r²SCAN0 single point with band energies (13 atoms, 25 k-points, bands at 3 k-points): 53 s on 16 vCPUs (Intel Xeon).", "Together these used 90 vCPU-minutes."]}}